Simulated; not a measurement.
{"formula": "FePd6Pt5", "space_group": "Immm", "property": "magnetocrystalline anisotropy and orbital moments", "method": {"name": "r²SCAN with spin–orbit coupling, in the projected form, by second variation, summed by tetrahedra", "program": "dft", "known_error": "On 20 ferromagnetic metals in our tests, given their measured structures and orders, it had the measured easy direction for 16 and the anisotropy constant within a factor of two for 10, but another order can reverse its sign. r²SCAN has no unique form for spins that can tilt. On 60 random magnets with small cells, in the DFT code but with smearing, older PAW data and coarser k-meshes, the spin–orbit part in its multicollinear form, which we trust less, differed from the projected form's by a median of 21%, and had the other sign for 6. In the projected form, second variation came within 10% of self-consistent runs for 56 of the 58 of those that had both."}, "notes": ["The anisotropy is for 0 K, and includes the dipolar energy. We haven't tested the orbital moments against measurements.", "An element's sites are numbered as they come in the structure.", "The remaining notes are on the crystal's structure and ground state.", "r²SCAN puts the magnetic metals Cr, Fe and Co too low in energy beside many of their compounds, so one that has been made can seem unstable, most of all where that element is among its competing phases.", "r²SCAN can give a metal moments that are too large, or that the real one lacks, and can choose the wrong order."], "caution": "Some of these results are doubtful; see the notes after them.", "values": {"anisotropy_constant_MJ_per_m3": 0.27, "anisotropy_energy_meV_per_magnetic_atom": 0.3, "easy_axis": "c", "hard_axis": "b", "direction_is_clear_of_the_k_point_error": false, "spin_magnetisation_T": 0.44, "orbital_moments_μB": {"spins along c": {"Fe": 0.056, "Pd1": 0.009, "Pd2": -0.002, "Pt1": 0.067, "Pt2": 0.096, "Pt3": 0.122}, "spins along a": {"Fe": 0.052, "Pd1": -0.013, "Pd2": 0.001, "Pt1": 0.086, "Pt2": 0.109, "Pt3": 0.131}}}, "structure": {"cell": {"a": 3.876, "b": 7.87, "c": 11.717}, "sites": [["Fe", "2a", 0, 0, 0], ["Pd", "4h", 0, 0.2608, 0.5], ["Pd", "8l", 0, 0.2451, 0.1659], ["Pt", "2d", 0.5, 0, 0.5], ["Pt", "4i", 0, 0, 0.3381], ["Pt", "4j", 0.5, 0, 0.1645]], "relaxed_in": "r²SCAN", "starting_structure": "a calculated one from the Alexandria database"}, "ground_state": {"method": "r²SCAN", "program": "dft", "energy_above_hull_meV_per_atom": 23, "magnetic_order": "ferromagnetic"}, "notes_on_the_results": {"notes": ["Spin–orbit coupling is added to the collinear state by second variation. In r²SCAN the spin moments within atomic spheres are Fe 3.59, Pd1 0.36, Pd2 0.31, Pt1 0.18, Pt2 0.27, Pt3 0.37 μB. The magnetic atoms are taken to be those of Fe.", "The easiest direction comes out as c. Spins along a cost 0.301 meV per magnetic atom more, and along b, the hardest, 0.699. The barrier between the first two is K = 0.270 MJ/m³, to within about 0.140 from the k-points and how they are summed. K is too near its error, so which direction is easier isn't settled.", "In meV per magnetic atom, the energy along a less that along c is made of +0.017 from spin–orbit coupling in second variation with smearing, +0.311 from removing the smearing and −0.027 from the dipolar fields between the atoms (without a sample's shape). Half the change in each element's spin–orbit energy is Fe +0.119, Pd +0.435, Pt −1.081. That splits what two elements cause together equally between them, and would add up to the first part if second order were exact. Here the shares add up to −0.527, which is far from it, so they are at best a rough guide to which element causes the anisotropy.", "Orbital moments are means over a site's atoms, projected on orthogonalised (Löwdin) atomic orbitals, in second variation, and positive where parallel to the atom's spin.", "The anisotropy field 2|K|/M would be 1.54 T and the hardness 1.32, but no field, magnetic hardness or energy product is given as a value, since K's sign isn't settled.", "The elements' parts add up to far more than the first part, as second order isn't enough, so second variation may be far off a self-consistent result.", "The dipolar part is summed over the spin density of the run without spin–orbit coupling. It leaves out each atom's field on itself, taking an atom to be all the points that lie nearest to it. With touching spheres as the atoms, it would be −0.028 meV per magnetic atom, in place of −0.027.", "In its projected form, r²SCAN sees the spin density only along the direction that is being tested, so a tilt of the spins away from that direction has no exchange field.", "By the DFT code's own check, second variation's spin–orbit part may be off even in sign, through terms of higher order in the coupling or too coarse a k-mesh.", "The finest k-mesh has 10,125 points. The directions' energies are summed on it by tetrahedra, which have no smearing but converge more slowly with the k-mesh. The density, the spin and orbital moments and the elements' shares have a Gaussian smearing of 0.1 eV. The PAW data and the cutoff, of 627 eV, are the defaults of the DFT code."]}, "run_times": {"this_property": ["r²SCAN single point (12 atoms, 375 k-points, spin-polarised): 2.0 min on 8 vCPUs (Intel Xeon).", "NumPy and SciPy, dipolar sum over the spin density: 12 s on 8 vCPUs (Intel Xeon).", "r²SCAN single point with force-theorem magnetic anisotropy, continued from the converged state, 2 runs (12 atoms, 375 k-points, spin-polarised): 14 min (3,000-point k-mesh for the non-self-consistent bands) and 32 min (10,125-point k-mesh for the non-self-consistent bands) on 8 vCPUs (Intel Xeon).", "Together these used 6.4 vCPU-hours."]}}